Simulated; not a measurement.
{"formula": "V6O13", "space_group": "C2/m", "property": "the elastic constants, and the bulk, shear and Young's moduli", "method": {"name": "small strains, starting from the crystal as relaxed in LAK", "program": "VASP 6.6.1", "run_in": "LAK", "as_run": ["VASP strained the relaxed crystal, in LAK."], "in_general": "The cell is strained slightly along each independent direction, its atoms are relaxed, and the elastic constants are read from the stresses, in the ground state's own method and magnetic order. The moduli are Hill's means for a dense polycrystal at 0 K. They say how a perfect crystal gives at first, and nothing of when it yields or breaks. Our DFT code, VASP or ABINIT gives the forces and stresses, and our own scripts fit the constants to them. Outside our DFT code they also relax the atoms, and they correct VASP's stress for its cutoff.", "caveats": ["The ground state's runs didn't search the filling of the open d or f shell, so a state of lower energy, perhaps with a gap, may have been missed."]}, "notes": ["VASP strained the relaxed crystal, in LAK."], "values": {"bulk_modulus_in_GPa": null, "shear_modulus_in_GPa": null, "Young's_modulus_in_GPa": null}, "structure": {"cell": {"a": 11.976, "b": 3.668, "c": 10.262, "beta": 100.86}, "sites": [["V", "4i", 0.0874, 0, 0.6401], ["V", "4i", 0.1465, 0, 0.0005], ["V", "4i", 0.2096, 0, 0.3615], ["O", "2a", 0, 0, 0], ["O", "4i", 0.0609, 0, 0.4069], ["O", "4i", 0.1127, 0, 0.8036], ["O", "4i", 0.1752, 0, 0.1983], ["O", "4i", 0.2501, 0, 0.5934], ["O", "4i", 0.3194, 0, 0.9993], ["O", "4i", 0.3789, 0, 0.3845]], "relaxed_in": "LAK", "starting_structure": "a measured one from the Crystallography Open Database"}, "notes_on_the_results": {"notes": ["Stiffness: no result. A strained cell's calculation didn't finish."]}, "run_times": {"this_calculation": ["The learned potential PET-OMat, finite-difference Hessian to precondition DFT's relaxation, 7 runs (19 atoms): 11 to 14 s each on 4 vCPUs (AMD EPYC), summing to 88 s.", "VASP, LAK relaxation in a fixed cell for the elastic constants, 5 runs (19 atoms, 1,350 k-points, spin-polarised): from 3.8 h to 11 h (both of those: 6 steps) on 32 vCPUs, summing to 30 h.", "VASP, LAK relaxation in a fixed cell for the elastic constants, unfinished (19 atoms, 1,350 k-points, spin-polarised): 11 h on 32 vCPUs (AMD EPYC).", "Together these used 1317 vCPU-hours."]}}